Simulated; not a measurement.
{"formula": "MnInCl3", "space_group": "C2/m", "property": "band gap", "method": {"name": "HSE06, without phonons or spin–orbit coupling", "program": "dft", "known_error": "We have no test on such magnets, and in our tests on 44 magnetic insulators of 3d metals HSE06 missed the measured gap by 0.7 eV on average."}, "notes": ["Whether the gap is direct is judged in the zone of the magnetic cell, which is twice as large as the crystal's primitive cell and folds its bands.", "Excitations within a partly filled d shell can absorb light far below this gap.", "HSE06 with spin–orbit coupling isn't set up here for magnets.", "Spin–orbit coupling, which is left out, may change this gap.", "The remaining notes are on the crystal's structure and ground state.", "r²SCAN+U+rVV10 can choose the wrong magnetic order, or give one to a crystal that really has none."], "caution": "The crystal's structure or ground state is in some doubt; see the notes after the results.", "structure": {"cell": {"a": 17.171, "b": 3.727, "c": 8.817, "beta": 99.08}, "sites": [["Mn", "4i", 0.1983, 0, 0.3293], ["In", "4i", 0.3984, 0, 0.0876], ["Cl", "4i", 0.0694, 0, 0.1607], ["Cl", "4i", 0.2551, 0, 0.8323], ["Cl", "4i", 0.3369, 0, 0.4952]], "relaxed_in": "r²SCAN+U+rVV10 (U = 1.7 eV on Mn)", "starting_structure": "a calculated one from the Alexandria database"}, "values": {"band_gap_eV": 3.42, "gap_type": "direct", "least_direct_gap_eV": 3.42, "band_gap_with_spin_orbit_eV": null, "sizes_of_the_largest_moments_within_atomic_spheres_μB": {"Mn": 4.46}}, "ground_state": {"method": "r²SCAN+U+rVV10", "program": "dft", "energy_above_hull_meV_per_atom": 31, "band_gap_eV": 2.96, "magnetic_order": "antiferromagnetic"}, "notes_on_the_results": {"notes": ["The remaining notes are on the crystal's structure and ground state.", "The crystal lies 31 meV per atom above another structure of this formula, one built by analogy with a form of TlMnCl₃, in space group Pnma."]}, "run_times": {"this_property": ["HSE06 single point with band energies (20 atoms, 12 k-points, bands at 6 k-points, spin-polarised): 2.0 min on 16 vCPUs (Intel Xeon).", "PBEsol+U single point (20 atoms, 12 k-points, spin-polarised): 17 s on 4 vCPUs (Intel Xeon).", "HSE06 single point (20 atoms, 12 k-points, spin-polarised): 76 s on 16 vCPUs (Intel Xeon).", "Together these used 53 vCPU-minutes."]}}